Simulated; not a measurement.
{"formula": "CoNiPd2", "space_group": "P4/mmm", "property": "magnetic ground state among collinear orders", "method": {"name": "r²SCAN", "program": "dft", "known_error": "On metals of V to Ni other than oxides and halides in our tests, it told rightly whether a magnet has a net moment or is an antiferromagnet in 82 of 96, made strong magnets' net moments 14% too large on average, and gave moments to 13 of 22 that have no magnetic order. Its competing phases and elements may have used any of our builds. Put on one zero, their energies agreed within 0.13 meV per atom in nine of ten, but about one magnetic run in fifty ended in another state."}, "notes": ["The moments are spins alone, and a site's is that within a sphere whose radius is about 0.4 of its atom's shortest bond.", "Moments that are too large can reverse the polarisation's sign, as they do in iron.", "r²SCAN puts the magnetic metals Cr, Fe and Co too low in energy beside many of their compounds, so one that has been made can seem unstable, most of all where that element is among its competing phases.", "In our tests r²SCAN made most magnetic metals' net moments too large, a few by over half. A weak moment can be several times too large, and even a large one may not be real."], "caution": "Some of these results are doubtful; see the notes after them.", "values": {"magnetic_order": "ferromagnetic", "kind_of_order_is_decided_in_this_method": true, "net_moment_μB_per_formula_unit": 3.55, "magnetisation_T": 0.8, "site_moments_μB": {"Co": 2.18, "Ni": 0.91, "Pd": 0.36}, "spin_polarisation_at_fermi_level_percent": -79, "list_of_orders": [{"order": "parallel spins", "energy_meV_per_magnetic_atom": 0}, {"order": "spins opposed in none of the Co–Co pairs at 2.66 Å, none of the Ni–Ni pairs at 2.66 Å and half of the Co–Ni pairs at 3.67 Å", "energy_meV_per_magnetic_atom": 41}, {"order": "Co opposed to Ni (spins opposed in none of the Co–Co pairs at 2.66 Å, none of the Ni–Ni pairs at 2.66 Å and all of the Co–Ni pairs at 3.67 Å)", "energy_meV_per_magnetic_atom": 65}, {"order": "spins opposed in all of the Co–Co pairs at 2.66 Å, none of the Ni–Ni pairs at 2.66 Å and half of the Co–Ni pairs at 3.67 Å", "energy_meV_per_magnetic_atom": 84}]}, "structure": {"cell": {"a": 2.66, "c": 7.338}, "sites": [["Co", "1a", 0, 0, 0], ["Ni", "1b", 0, 0, 0.5], ["Pd", "2h", 0.5, 0.5, 0.2509]], "relaxed_in": "r²SCAN", "starting_structure": "a calculated one from the Alexandria database"}, "ground_state": {"method": "r²SCAN", "program": "dft", "energy_above_hull_meV_per_atom": 74}, "notes_on_the_results": {"notes": ["By their coarse meshes of k-points, the list's energies can be several meV off.", "The polarisation is averaged over about 0.1 eV, and is negative since it favours the minority spin.", "This is the lowest state found from 14 collinear starts. The list's distances and energies, per Co or Ni atom, are from rougher runs with fewer k-points, on the structure relaxed from parallel spins. With the two compared states relaxed and with the full k-points, the best other state lies 37 meV per Co or Ni atom higher. The list leaves out further states, from +69 up."]}}